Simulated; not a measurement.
{"formula": "CsC2O2", "space_group": "C2/m", "property": "surface energy and band edges", "of": {"face": "(1 1 1)", "termination": "O, with C at 0.71 Å beneath it as cut"}, "method": {"name": "r²SCAN on a slab, with HSE06 for the band edges that are marked so", "program": "dft", "known_error": "In our tests on ten faces, ionisation energies were on average 0.4 eV off in HSE06 and 0.8 in r²SCAN, and up to 1.1 and 1.7 too low (MgO), and seven faces' affinities 0.3 and 0.4 eV off on average, and up to 0.9 and 1.2; the surface energy is untested."}, "notes": ["The band edges are the crystal's own, and leave out the face's states in the gap.", "The cut breaks 11.8 Cs–O (3.05 to 3.44 Å) bonds per nm², for the two new faces together.", "The slab is bare and stoichiometric. A learned potential (PET-OMat) chose its cut and starting positions, from which r²SCAN relaxed it, with its middle held. A reconstruction may have been missed.", "The remaining notes are on the crystal's structure and ground state.", "The gap in r²SCAN is typically 20 to 30% too narrow, by our tests."], "caution": "Some of these results are doubtful; see the notes after them.", "structure": {"cell": {"a": 11.116, "b": 7.018, "c": 4.836, "beta": 92.25}, "sites": [["Cs", "4i", 0.154, 0, 0.2977], ["C", "8j", 0.0476, 0.3948, 0.8975], ["O", "8j", 0.1045, 0.2672, 0.7779]], "relaxed_in": "r²SCAN", "starting_structure": "a calculated one from the Materials Project", "slab": {"atoms": 50, "thickness_A": 18.5, "surface_cell": {"a": 6.57, "b": 8.29, "gamma": 111.1}}}, "values": {"surface_energy_J_per_m2": 0.13, "ionisation_energy_eV": 4.51, "electron_affinity_eV": 1.46, "ionisation_energy_hse06_eV": 5.32, "electron_affinity_hse06_eV": 1.1, "gap_at_face_eV": 2.95, "filled_surface_states_above_valence_top_eV": 0.1, "tensile_surface_stress_averaged_over_directions_N_per_m": 0.0, "outer_atoms_move_out_from_slab_middle_A": {"O": -0.21}}, "ground_state": {"method": "r²SCAN", "program": "dft", "energy_above_hull_meV_per_atom": 239, "magnetic_order": "none"}, "notes_on_the_results": {"notes": ["The face is weakly bound and r²SCAN lacks long-range dispersion forces, so its surface energy may be too low."]}, "run_times": {"this_property": ["The learned potential PET-OMat, first guess at the structure, which DFT may not use (10 atoms): 13 s on 4 vCPUs (Intel Xeon).", "The learned potential PET-OMat, screening and relaxations of candidate slabs, 3 runs (at most 128 atoms): from 71 s (1 face) to 6.9 min (14 faces) on 16 vCPUs, summing to 9.5 min.", "r²SCAN relaxation in a fixed cell, 6 runs (cell with vacuum): from 15 s (30 atoms, 12 k-points, 6 steps) to 29 s (50 atoms, 9 k-points, 5 steps) on 16 vCPUs (Intel Xeon), summing to 2.1 min.", "r²SCAN single point, 5 runs (cell with vacuum): from 8 s (30 atoms, 12 k-points) to 33 s (30 atoms, 16 k-points) on 16 vCPUs, summing to 94 s.", "r²SCAN single point, 7 runs: from 11 s (10 atoms, 80 k-points) to 43 s (30 atoms, 15 k-points, cell with vacuum) on 4 vCPUs (Intel Xeon), summing to 2.8 min.", "r²SCAN single point with band energies, 3 runs (cell with vacuum): from 37 s (40 atoms, 15 k-points, bands at 22 k-points) to 55 s (50 atoms, 16 k-points, bands at 13 k-points) on 16 vCPUs (Intel Xeon), summing to 2.3 min.", "r²SCAN single point with band energies, 2 runs (10 atoms, bands at 1 k-point): 6 s (36 k-points) and 7 s (45 k-points) on 4 vCPUs (Intel Xeon).", "HSE06 single point with band energies (10 atoms, 36 k-points, bands at 6 k-points): 7 s on 16 vCPUs (Intel Xeon).", "HSE06 single point, 3 runs (30 atoms, cell with vacuum): from 25 s (4 k-points) to 44 s (6 k-points) on 16 vCPUs (Intel Xeon), summing to 1.7 min.", "Together these used 4.8 vCPU-hours.", "These runs were for 3 cuts of its faces together."]}}